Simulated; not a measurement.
{"formula": "Tm2S2ICl", "space_group": "Pmm2", "property": "relaxed structure and formation energy", "method": {"name": "r²SCAN+rVV10", "program": "our DFT code", "known_error": "On layered crystals in our tests, it missed measured formation enthalpies by 0.08 eV per atom and volumes by 1.9% on average. Its competing phases and elements may have used any of our builds. Put on one zero, their energies agreed within 0.13 meV per atom in nine of ten, but about one magnetic run in fifty ended in another state."}, "notes": ["The values with spin–orbit coupling rest on a further run, with no atom moved. All the others leave it out. In our tests on six compounds, our DFT code and VASP differed by 0.01 eV per atom on average in the coupling's effect on the formation energy.", "The hull is built from a list of measured and predicted phases of these elements, in the same method. Most of those were relaxed by a learned potential and then loosely by DFT, which in a few left the potential's cell as it was.", "A label such as Tm1 counts that element's sites, in the structure's order.", "Our list of phases has no other structure of this formula, so none was compared.", "Tm is calculated as trivalent, with its 4f electrons held in the core, so their moment and levels are left out. Its PAW file is pslibrary's, regenerated with an added f projector that was set by agreement with VASP.", "Holding 4f in the core leaves false steps in formation energy from one lanthanide to the next. The energy above the hull mostly cancels these steps. A frozen 4f shell overstates the lanthanides' contraction. In our r²SCAN tests against measured cells, insulators' volumes were typically 2% too large with Pr or Nd and 1 to 2% too small with Dy to Tm, against 0.5% too large with Y, La or Lu. Tm's empty 4f level may really lie below the conduction band, and narrow the gap.", "The gap in r²SCAN+rVV10 is usually too narrow, unless a real 4f level lies inside it.", "With spin–orbit coupling a gap in r²SCAN+rVV10 is usually too narrow, so it needn't be nearer the real one than the gap without.", "Its values with spin–orbit coupling are our DFT code's without it, plus the changes that VASP finds in r²SCAN, since our DFT code can't add it with our PAW files that hold 4f electrons in the core."], "structure": {"cell": {"a": 3.992, "b": 5.275, "c": 8.215}, "sites": [["Tm", "1a", 0, 0, 0], ["Tm", "1d", 0.5, 0.5, 0.2681], ["S", "1b", 0, 0.5, 0.0493], ["S", "1c", 0.5, 0, 0.2231], ["I", "1b", 0, 0.5, 0.5359], ["Cl", "1c", 0.5, 0, 0.7932]], "relaxed_in": "r²SCAN+rVV10", "before_relaxation": {"source": "a calculated one from the Open Quantum Materials Database", "space_group": "Pmm2", "cell": {"a": 4.009, "b": 5.308, "c": 8.807}, "sites": [["Tm", "1a", 0, 0, 0], ["Tm", "1d", 0.5, 0.5, 0.2509], ["S", "1b", 0, 0.5, 0.0452], ["S", "1c", 0.5, 0, 0.2084], ["I", "1b", 0, 0.5, 0.5033], ["Cl", "1c", 0.5, 0, 0.8043]]}}, "values": {"formation_energy_eV_per_atom": -2.307, "energy_above_hull_meV_per_atom": 7, "band_gap_eV": 2.93, "gap_is_direct": true, "least_direct_gap_eV": 2.93, "density_g_per_cm3": 5.42, "volume_Å3_per_atom": 28.83, "magnetic_order_without_4f_moments": "none", "formation_energy_with_spin_orbit_eV_per_atom": -2.295, "band_gap_with_spin_orbit_eV": 2.79, "least_direct_gap_with_spin_orbit_eV": 2.79, "dimensions_of_bonding": 2, "is_polar": true, "nearest_neighbours_Å": {"Tm–Cl": 2.62, "Tm–S": 2.66, "Tm–I": 2.97}, "neighbours": {"Tm1": "2 Cl at 2.62 Å and 4 S (2 at 2.67 and 2 at 2.71 Å) [TmCl₂S₄ octahedron, angles 83 to 99°]", "Tm2": "4 S (2 at 2.66 and 2 at 2.69 Å) and 2 I at 2.97 Å [TmS₄I₂ octahedron, angles 84 to 96°]", "S1": "4 Tm (2 at 2.67 and 2 at 2.69 Å)", "S2": "4 Tm (2 at 2.66 and 2 at 2.71 Å)", "I": "2 Tm at 2.97 Å (84° apart)", "Cl": "2 Tm at 2.62 Å (99° apart)"}, "shortest_distances_of_other_pairs_Å": {"Tm–Tm": 3.97}, "lowest_mixture_of_other_formulas": [{"formula": "TmSCl", "space_group": "Pmmn", "share_of_atoms": 0.5, "formation_energy_eV_per_atom": -2.554, "structure_is_by_analogy": true}, {"formula": "TmSI", "space_group": "Pmmn", "share_of_atoms": 0.5, "formation_energy_eV_per_atom": -2.074, "structure_is_by_analogy": true}], "energy_above_that_mixture_meV_per_atom": 7}, "notes_on_the_results": {"notes": ["DFT reaches this structure both by itself and after a learned potential has taken the relaxation's first steps. No distortion of lower symmetry was looked for, except any that an order of spins or orbitals brings, so the crystal may be unstable against one.", "Through its 4 S and 2 Cl, Tm1 shares edges with 6 Tm, and corners with 2 Tm (Tm–S–Tm 163°). Through its 4 S and 2 I, Tm2 shares edges with 6 Tm, and corners with 2 Tm (Tm–S–Tm 164°).", "The strongest bonds, judged by their lengths, form layers, and the shortest contact between those is I–Cl at 3.93 Å.", "The formation energy is relative to hcp Tm (taken without spin, though weak 5d moments would lower that metal by about 25 meV per atom in r²SCAN with 4f frozen), orthorhombic S₈, solid I₂ and Cl₂ molecules.", "No moments survive from a start with parallel spins.", "The band gap is direct, at Γ.", "In VASP's r²SCAN, the gap with spin–orbit coupling is 2.82 eV, against 2.96 eV without it. Its band edges weren't searched for again with spin–orbit coupling, so its gap with that may be too wide."]}, "run_times": {"relaxation_and_ground_state": ["The learned potential PET-OMat, first guess at the structure, which DFT may not use (6 atoms): 8 s on 4 vCPUs (AMD EPYC).", "Our DFT code, r²SCAN+rVV10 single point, 2 runs (6 atoms, 48 k-points, spin-polarised): 18 to 20 s each on 4 vCPUs (Intel Xeon).", "Our DFT code, r²SCAN+rVV10 relaxation, 4 runs (6 atoms): from 18 s (36 k-points, 6 steps) to 30 s (48 k-points, 8 steps) on 4 vCPUs (Intel Xeon), summing to 85 s.", "Our DFT code, r²SCAN+rVV10 relaxation (6 atoms, 210 k-points, 2 steps): 8 s on 16 vCPUs (Intel Xeon).", "Our DFT code, r²SCAN+rVV10 single point with band energies, 2 runs (6 atoms, 48 k-points): 10 s (bands at 9 k-points) and 18 s (bands at 84 k-points) on 4 vCPUs (Intel Xeon)."]}}